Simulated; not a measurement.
{"formula": "Sr8AuBi5", "space_group": "I-4", "property": "orbital make-up of the electronic states", "method": {"name": "r²SCAN+rVV10, with Löwdin's projections of the states", "program": "our DFT code", "known_error": "In our tests on 61 crystals, our DFT code and VASP agreed within 0.05 eV on a centre and 1 point on a share nine times in ten, but another choice of orbitals often changes a share by 10 to 60% of itself, and typically moves a centre by 0.1 eV, or by 0.3 for an early metal's d and 0.7 for a metal's p."}, "notes": ["Our DFT code projects the states on free atoms' orbitals, made orthogonal by Löwdin's method, and our own script averages over energy, so counts and shares are approximate.", "A shell's centre is the mean energy of the middle 80% of its filled states, over all its element's atoms, and its marks are the means around their 10% and 90% points. Its count includes its share of the bonds, so a formally empty shell has one too.", "Energies are from the valence-band top, and states are counted down to −12 eV, or −17 for Bi 6s and Bi 6p. A shell may have gaps between its marks, so its centre is a mean and needn't be a level. Weight in a distant band can pull a mark far out, and the centre too.", "The shares of the highest filled and the lowest empty state are means over any states that are degenerate with them. Those within 0.3 eV can differ, since a flatter band nearby can outweigh that state.", "The rest of the states lies in shells that aren't named, such as most elements' outer s, or in no orbital, as between the atoms. Most metals' empty p shells aren't projected on, so their neighbours' counts and shares take in part of that weight.", "The empty d shell of Sr is projected on for the shares, and not for the counts.", "The d shell of Sr is wide enough to take in part of the neighbours' states, so its weight in the filled states can be too high.", "These states are calculated without spin–orbit coupling, which would split Au 5d and Bi 6p, and could mix or swap the make-up of the band edges.", "The remaining notes are on the crystal's structure and ground state.", "The ground state's two gaps alone don't show whether spin–orbit coupling has inverted the bands.", "Without spin–orbit coupling, the gap in r²SCAN+rVV10 of a compound of Pb, Bi or Po can be far wider than the real one, as it is in PbTe and Bi₂Te₃.", "With spin–orbit coupling a gap in r²SCAN+rVV10 is usually too narrow, unless the bands are inverted, so it needn't be nearer the real one than the gap without."], "structure": {"cell": {"a": 10.045, "c": 10.064}, "sites": [["Sr", "8g", 0.0707, 0.3257, 0.9515], ["Sr", "8g", 0.0759, 0.1817, 0.3135], ["Au", "2a", 0, 0, 0], ["Bi", "2c", 0, 0.5, 0.25], ["Bi", "8g", 0.1305, 0.2505, 0.6323]], "relaxed_in": "r²SCAN+rVV10", "starting_structure": "a calculated one from the Alexandria database"}, "values": {"filled_shells": {"Au 5d": {"electrons_per_atom": 9.9, "centre_eV": -4.09, "lower_mark_eV": -4.2, "upper_mark_eV": -4.0}, "Bi 6s": {"electrons_per_atom": 1.8, "centre_eV": -9.76, "lower_mark_eV": -10.0, "upper_mark_eV": -9.4}, "Bi 6p": {"electrons_per_atom": 4.9, "centre_eV": -1.17, "lower_mark_eV": -2.3, "upper_mark_eV": -0.3}}, "shares_within_0.3_eV_of_the_valence_band_top_percent": {"Bi 6p": 69, "Sr 4d": 27, "the rest": 4}, "shares_within_0.3_eV_of_the_conduction_band_bottom_percent": {"Sr 4d": 61, "Bi 6p": 9, "Bi 6s": 2, "the rest": 29}, "shares_of_the_highest_filled_state_percent": {"Bi 6p": 68, "Sr 4d": 27, "the rest": 4}, "shares_of_the_lowest_empty_state_percent": {"Sr 4d": 63, "Bi 6p": 8, "Bi 6s": 1, "the rest": 28}}, "ground_state": {"method": "r²SCAN+rVV10", "program": "our DFT code", "energy_above_hull_meV_per_atom": 26, "magnetic_order": "none"}, "run_times": {"this_property": ["Our DFT code, r²SCAN+rVV10 single point with density of states, 2 runs (14 atoms, 4×4×4 k-mesh, 8×8×8 k-mesh for the density of states): 58 to 71 s each on 16 vCPUs (AMD EPYC).", "Of these, the runs added for the analysis of the shells (methods run: r²SCAN+rVV10) used 15 vCPU-minutes.", "Of these, the runs added for the analysis of the band edges (methods run: r²SCAN+rVV10) used 19 vCPU-minutes.", "A calculation may also rest on runs that weren't added for it."]}}